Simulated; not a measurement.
{"material": "amorphous SiO₂/largely crystalline HfO₂ with an oxide layer of 50% Nb and 50% Ta", "family": "dipole layers between amorphous silica and largely crystalline hafnia", "design": {"dopant": "Nb", "codopant": "Ta", "share": 50}, "added_cations_1e14_per_cm2": {"Nb": 3.63, "Ta": 3.63}, "method": "Learned potentials made this structure. NEP89 quenched the two films, and PET-MAD relaxed them, and then, with every mass set to 25 u, melted the middle of the stack at 5000 K, held it at 3200 K for 4.5 ps, cooled it to 1400 K in 9 ps and then to 100 K, and relaxed it. r²SCAN at 500 eV (PAW, Γ point, dipole correction) then relaxed it for up to 12 steps, towards 0.12 eV/Å. Atoms tagged 0 stayed where the potentials put them, and those tagged 2 moved as one body. The undoped stacks' and crystalline oxides' values were calculated beforehand in the DFT code, with the same PAW files. A threshold shift is the vacuum step of a blank, which is the same stack with a layer of HfO₂, less this stack's.", "check_against_measurements": "This method missed its check: for six elements, differences between mean shifts were 0.32 V off, where 0.25 was allowed and predicting no change gives 0.44. That supports a large change's direction, and not its size. The other quantities are unchecked. No measured shift was compared for Nb.", "limits": "There is no silicon channel, gate metal or fixed charge, and the layer was put at the interface by hand. The potentials have no explicit long-range electrostatics. PET-MAD's energies favour large dipoles more than r²SCAN's do, so it probably exaggerates differences between layers. The slab's free faces can set its gap. The melt's height is fixed by an assumed volume for each oxide, which the added thickness mostly repeats.", "note": "This is one small glass. Its step scatters from glass to glass by 0.6 to 1.2 V, depending on the layer, so only the mean of many is a prediction. A state's shares are as the DFT code divides it among the atoms, and another division would give other shares.", "zero_of_the_shifts": "The blank only adds HfO₂ to HfO₂, which should shift nothing, yet its vacuum step lies 0.26 ± 0.05 V from that of the stack with no layer, for an unknown cause. So the zero of these shifts is unsure by about that much, and those from the blank were mostly more negative than the measured ones. This layer's mean shift is negative from the blank and positive from the stack with no layer, so the calculation doesn't show which way it moves a threshold.", "threshold_shift_of_all_cells_V": {"mean": -0.201, "standard_error": 0.067, "cells": 128, "mean_from_the_stack_with_no_layer": 0.063}, "r2SCAN": {"vacuum_step_hafnia_less_silica_eV": -0.175, "slab_gap_eV": 3.422, "highest_filled_state_shares": {"O": 0.96, "Si": 0.0, "Hf": 0.04, "Nb": 0.0, "Ta": 0.0}, "lowest_empty_state_shares": {"O": 0.33, "Si": 0.0, "Hf": 0.07, "Nb": 0.54, "Ta": 0.06}, "threshold_shift_V": -0.621, "largest_force_left_eV_per_angstrom": 0.061, "dopants": {"Nb": {"effective_coordination_number": 5.01, "oxygen_bond_angstrom": 1.943, "share_of_its_oxygens_on_Si": 0.0, "share_of_its_oxygens_on_Hf": 0.8}, "Ta": {"effective_coordination_number": 5.14, "oxygen_bond_angstrom": 1.942, "share_of_its_oxygens_on_Si": 0.11, "share_of_its_oxygens_on_Hf": 0.56}}, "Si_O_Si_bridges": 47, "oxygens_on_one_Si": 2, "O_O_bonds": 0}, "structure_from_the_learned_potentials": {"cell_angstrom": [10.5, 10.5, 30.0], "elements": "O Si O O Si O O O Si O O O Si Si O O Si O O Si Si Si O O O O O O O Si Si O O Si O Si Si O Si O O O O O O O Si O O Si O Si O Si O Si O O O Si O O O Si O O Si Si O O O O O O Hf O O Hf O Hf O Hf O O Hf O O O O O O Hf O O Hf Hf O O Hf O Hf O O O O O O Hf Hf Hf O Hf O Hf Hf O Hf O O O O Hf O O O Hf Hf O O Hf O O O Hf O O Hf O O O Hf O O O O O O O O O O O O O Nb Nb O Ta O O O O Nb O O O Nb Ta O Ta O Ta", "tags": "1110100111100111100000000110110111001101000010001111101001101001000010112221222212112121221121211111221121111122211211221122122112221211122212211111111111111111111111111111", "positions_angstrom": [[0.423, 8.316, 12.515], [9.69, 9.319, 12.145], [5.964, 6.164, 9.236], [5.727, 4.44, 7.438], [4.072, 8.119, 11.792], [9.86, 3.636, 6.038], [4.069, 10.345, 7.777], [7.485, 7.78, 10.548], [0.676, 1.458, 12.002], [6.938, 3.92, 9.831], [5.566, 8.163, 12.45], [3.89, 1.062, 5.434], [5.192, 7.603, 6.222], [5.804, 2.154, 11.15], [1.002, 4.586, 10.084], [3.244, 5.712, 9.208], [1.634, 5.918, 9.346], [2.062, 2.992, 5.787], [9.553, 6.292, 6.196], [6.739, 4.906, 8.596], [4.602, 10.347, 6.232], [10.162, 10.208, 6.664], [0.714, 2.523, 7.974], [4.682, 3.587, 5.35], [3.867, 2.398, 7.693], [8.286, 8.708, 12.805], [2.217, 1.211, 12.396], [0.279, 1.008, 5.867], [8.933, 2.33, 9.236], [8.453, 8.604, 9.512], [3.622, 2.554, 6.073], [1.309, 7.148, 10.361], [4.886, 1.131, 11.999], [7.121, 7.734, 12.141], [6.201, 0.14, 6.399], [4.479, 6.776, 9.066], [1.331, 7.083, 11.989], [0.548, 1.371, 10.393], [4.22, 1.172, 8.719], [3.214, 0.827, 9.962], [7.399, 4.626, 5.462], [4.439, 8.884, 5.524], [8.222, 4.952, 7.909], [5.248, 6.187, 5.428], [5.511, 1.742, 9.574], [1.017, 6.368, 7.904], [5.783, 4.693, 5.845], [9.318, 7.638, 8.532], [0.616, 6.188, 16.595], [0.21, 4.38, 11.519], [3.37, 9.534, 11.988], [3.427, 0.57, 11.558], [10.155, 0.324, 12.609], [8.778, 4.847, 6.362], [4.852, 0.166, 15.432], [7.301, 9.563, 6.902], [8.658, 9.953, 6.123], [0.46, 3.024, 12.371], [2.933, 7.095, 12.395], [10.303, 7.266, 7.288], [7.423, 2.049, 11.384], [10.142, 0.188, 8.218], [4.367, 7.405, 7.593], [8.206, 3.119, 10.422], [7.586, 9.566, 8.504], [0.325, 8.695, 6.634], [10.347, 1.604, 8.986], [0.586, 2.57, 6.359], [9.119, 4.227, 11.164], [6.732, 8.081, 6.499], [9.423, 9.408, 10.538], [4.298, 7.882, 10.211], [8.751, 9.424, 22.636], [5.251, 6.702, 22.835], [1.752, 8.176, 24.22], [6.904, 3.093, 20.57], [3.493, 1.78, 24.644], [10.498, 0.339, 23.114], [5.244, 4.172, 22.638], [10.498, 5.588, 23.121], [9.432, 2.971, 17.536], [5.254, 8.175, 24.225], [0.074, 6.1, 21.063], [6.326, 5.997, 16.278], [6.999, 0.338, 23.122], [1.95, 9.422, 19.864], [6.997, 1.777, 24.65], [1.856, 0.549, 15.441], [0.001, 9.471, 24.588], [1.749, 6.701, 22.833], [3.356, 3.347, 20.329], [8.584, 2.131, 20.774], [1.748, 1.452, 22.828], [8.542, 0.739, 19.325], [8.745, 2.924, 24.225], [1.449, 7.699, 20.833], [3.652, 6.257, 20.888], [4.86, 4.764, 14.646], [3.7, 10.133, 19.261], [5.051, 5.21, 18.789], [1.746, 2.923, 24.222], [7.004, 9.471, 24.598], [1.306, 4.142, 18.934], [5.293, 1.338, 19.085], [3.501, 7.031, 24.644], [6.844, 0.542, 21.083], [8.582, 8.989, 18.532], [5.093, 2.338, 20.8], [5.668, 6.838, 20.171], [5.425, 1.492, 17.031], [10.498, 1.776, 24.646], [3.499, 5.588, 23.119], [8.75, 6.702, 22.834], [10.43, 10.075, 19.077], [1.366, 2.33, 20.383], [8.748, 1.454, 22.832], [0.614, 1.672, 16.501], [1.93, 6.828, 19.078], [3.503, 9.474, 24.596], [0.002, 7.029, 24.649], [10.171, 3.231, 20.578], [8.834, 6.83, 20.295], [5.256, 9.422, 22.639], [5.249, 1.45, 22.836], [6.961, 6.945, 18.605], [8.752, 8.175, 24.222], [6.998, 5.587, 23.123], [10.164, 8.45, 20.404], [0.607, 5.676, 12.419], [3.498, 0.338, 23.118], [6.989, 4.22, 24.599], [1.755, 9.423, 22.635], [5.152, 8.877, 19.828], [5.245, 2.926, 24.224], [7.129, 5.802, 21.014], [0.087, 0.71, 20.973], [3.077, 5.123, 19.279], [8.74, 4.174, 22.641], [7.003, 7.028, 24.65], [1.746, 4.172, 22.639], [8.114, 9.864, 16.717], [10.491, 4.22, 24.595], [3.494, 4.223, 24.596], [9.266, 5.911, 18.533], [7.359, 1.214, 16.071], [5.442, 3.604, 11.929], [9.845, 0.198, 17.041], [8.245, 8.013, 15.976], [1.094, 1.355, 18.631], [3.496, 0.657, 17.535], [7.345, 8.286, 20.698], [2.528, 8.234, 15.405], [3.264, 5.714, 17.147], [8.777, 4.94, 16.171], [0.118, 4.594, 17.493], [3.257, 9.95, 15.995], [7.4, 3.607, 14.194], [8.261, 2.98, 15.941], [0.776, 8.751, 17.644], [6.386, 10.038, 17.75], [7.072, 6.189, 12.737], [3.554, 0.798, 20.989], [7.043, 9.803, 19.623], [1.159, 3.599, 16.341], [4.078, 3.056, 16.765], [9.692, 2.145, 15.1], [7.936, 6.502, 17.033], [6.157, 4.621, 13.358], [3.494, 8.712, 17.632], [1.957, 7.472, 17.091], [6.48, 3.382, 16.942], [4.883, 4.726, 16.733]]}, "structure_after_r2SCAN": {"cell_angstrom": [10.5, 10.5, 30.0], "elements": "O Si O O Si O O O Si O O O Si Si O O Si O O Si Si Si O O O O O O O Si Si O O Si O Si Si O Si O O O O O O O Si O O Si O Si O Si O Si O O O Si O O O Si O O Si Si O O O O O O Hf O O Hf O Hf O Hf O O Hf O O O O O O Hf O O Hf Hf O O Hf O Hf O O O O O O Hf Hf Hf O Hf O Hf Hf O Hf O O O O Hf O O O Hf Hf O O Hf O O O Hf O O Hf O O O Hf O O O O O O O O O O O O O Nb Nb O Ta O O O O Nb O O O Nb Ta O Ta O Ta", "tags": "1110100111100111100000000110110111001101000010001111101001101001000010112221222212112121221121211111221121111122211211221122122112221211122212211111111111111111111111111111", "positions_angstrom": [[0.424, 8.358, 12.5], [9.698, 9.364, 12.125], [5.964, 6.157, 9.241], [5.727, 4.44, 7.438], [4.067, 8.142, 11.781], [9.86, 3.636, 6.038], [4.069, 10.345, 7.777], [7.469, 7.839, 10.514], [0.674, 1.502, 12.003], [6.938, 3.892, 9.8], [5.565, 8.2, 12.427], [3.89, 1.062, 5.434], [5.192, 7.603, 6.222], [5.82, 2.148, 11.138], [0.984, 4.622, 10.065], [3.243, 5.718, 9.209], [1.636, 5.946, 9.348], [2.062, 2.992, 5.787], [9.553, 6.292, 6.196], [6.739, 4.906, 8.596], [4.602, 10.347, 6.232], [10.162, 10.208, 6.664], [0.714, 2.523, 7.974], [4.682, 3.587, 5.35], [3.867, 2.398, 7.693], [8.274, 8.795, 12.76], [2.217, 1.252, 12.37], [0.279, 1.008, 5.867], [8.928, 2.328, 9.197], [8.472, 8.627, 9.503], [3.622, 2.554, 6.073], [1.319, 7.189, 10.345], [4.883, 1.137, 11.978], [7.125, 7.804, 12.106], [6.201, 0.14, 6.399], [4.479, 6.776, 9.066], [1.326, 7.122, 11.976], [0.535, 1.39, 10.394], [4.22, 1.172, 8.719], [3.193, 0.865, 9.945], [7.399, 4.626, 5.462], [4.439, 8.884, 5.524], [8.222, 4.952, 7.909], [5.248, 6.187, 5.428], [5.524, 1.712, 9.559], [1.017, 6.368, 7.904], [5.783, 4.693, 5.845], [9.318, 7.638, 8.532], [1.001, 6.358, 16.338], [0.194, 4.42, 11.496], [3.357, 9.558, 11.935], [3.418, 0.599, 11.538], [10.152, 0.365, 12.602], [8.778, 4.847, 6.362], [5.241, 0.349, 15.199], [7.301, 9.563, 6.902], [8.658, 9.953, 6.123], [0.483, 3.074, 12.334], [2.925, 7.119, 12.376], [10.303, 7.266, 7.288], [7.444, 2.01, 11.344], [10.142, 0.188, 8.218], [4.367, 7.405, 7.593], [8.207, 3.1, 10.396], [7.586, 9.566, 8.504], [0.325, 8.695, 6.634], [10.347, 1.604, 8.986], [0.586, 2.57, 6.359], [9.109, 4.227, 11.124], [6.732, 8.081, 6.499], [9.458, 9.425, 10.514], [4.307, 7.888, 10.202], [9.128, 9.575, 22.4], [5.629, 6.852, 22.599], [2.13, 8.327, 23.985], [7.29, 3.239, 20.33], [3.871, 1.931, 24.408], [10.876, 0.49, 22.878], [5.622, 4.323, 22.402], [10.876, 5.739, 22.885], [9.815, 3.119, 17.345], [5.631, 8.326, 23.989], [0.449, 6.252, 20.827], [6.721, 6.075, 16.015], [7.377, 0.488, 22.886], [2.336, 9.561, 19.647], [7.375, 1.928, 24.414], [2.239, 0.693, 15.254], [0.379, 9.622, 24.352], [2.127, 6.852, 22.597], [3.748, 3.49, 20.09], [8.975, 2.278, 20.537], [2.125, 1.603, 22.593], [8.925, 0.879, 19.082], [9.123, 3.075, 23.99], [1.838, 7.837, 20.602], [4.002, 6.415, 20.67], [5.069, 4.85, 14.531], [4.077, 10.274, 19.042], [5.43, 5.37, 18.594], [2.123, 3.074, 23.986], [7.382, 9.622, 24.362], [1.682, 4.297, 18.688], [5.708, 1.432, 18.883], [3.878, 7.182, 24.408], [7.237, 0.703, 20.852], [8.958, 9.134, 18.288], [5.491, 2.479, 20.583], [6.046, 7.003, 19.943], [5.82, 1.635, 16.841], [10.875, 1.928, 24.41], [3.877, 5.739, 22.884], [9.128, 6.853, 22.598], [10.821, 10.216, 18.848], [1.76, 2.477, 20.155], [9.126, 1.605, 22.596], [0.998, 1.821, 16.309], [2.298, 6.981, 18.838], [3.881, 9.625, 24.36], [0.38, 7.18, 24.413], [10.566, 3.374, 20.353], [9.219, 6.986, 20.059], [5.634, 9.573, 22.404], [5.627, 1.601, 22.6], [7.316, 7.097, 18.345], [9.13, 8.326, 23.986], [7.376, 5.738, 22.887], [10.553, 8.592, 20.144], [0.571, 5.726, 12.382], [3.876, 0.489, 22.883], [7.366, 4.371, 24.363], [2.133, 9.574, 22.399], [5.523, 9.016, 19.591], [5.623, 3.076, 23.988], [7.511, 5.974, 20.773], [0.468, 0.861, 20.73], [3.44, 5.274, 19.065], [9.117, 4.325, 22.405], [7.38, 7.178, 24.414], [2.123, 4.323, 22.403], [8.505, 10.0, 16.49], [10.868, 4.37, 24.359], [3.872, 4.374, 24.36], [9.637, 6.072, 18.285], [7.741, 1.356, 15.881], [5.503, 3.604, 11.89], [10.231, 0.344, 16.808], [8.615, 8.151, 15.742], [1.502, 1.5, 18.396], [3.898, 0.794, 17.318], [7.72, 8.448, 20.446], [2.948, 8.392, 15.169], [3.644, 5.882, 16.943], [9.183, 5.07, 15.94], [0.503, 4.762, 17.234], [3.661, 10.106, 15.777], [7.649, 3.682, 14.04], [8.637, 3.116, 15.76], [1.174, 8.91, 17.403], [6.766, 10.159, 17.509], [7.16, 6.257, 12.636], [3.93, 0.949, 20.756], [7.424, 9.969, 19.377], [1.518, 3.758, 16.076], [4.452, 3.204, 16.68], [10.058, 2.299, 14.895], [8.312, 6.641, 16.797], [6.339, 4.648, 13.252], [3.884, 8.854, 17.403], [2.352, 7.626, 16.855], [6.868, 3.515, 16.778], [5.261, 4.867, 16.593]]}, "run_times": ["melt and quench of 2 cells with the learned potential PET-MAD, 64 runs (172 atoms): 2,566 to 5,999 s each on 4 vCPUs (AMD EPYC, Intel Xeon).", "r²SCAN relaxation, 128 runs (172 atoms): 135 to 1,030 s each on 16 vCPUs (AMD EPYC, Intel Xeon).", "HSE06 single point, 4 runs (172 atoms): 442 to 1,088 s each on 16 vCPUs (AMD EPYC, Intel Xeon)."]}